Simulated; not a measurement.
{"formula": "GdNi7O12", "space_group": "Im-3", "property": "electric field gradients and quadrupole couplings", "method": {"name": "r²SCAN+U (U = 2.4 eV on Ni)", "program": "our DFT code", "known_error": "In our tests on 74 crystals, none a known magnet or with a U, 83 quadrupole couplings lay typically 10% from the measured ones, but small ones can be far off, and in four salts with nearly degenerate d orbitals Fe's Mössbauer splittings were mostly 1.6 to 3 times too large."}, "notes": ["The gradients are for atoms at rest. Vzz is the tensor's principal value of largest size. A coupling is the size of eQVzz/h, for the isotope's tabulated quadrupole moment Q (Stone, IAEA, INDC(NDS)-0833, 2021). A site's number counts its element's sites in the structure's order.", "Spin–orbit coupling is left out, which can move the gradients at and beside Gd. In our tests it moved some heavy elements' by next to nothing, and Bi's in Bi₂Se₃ by over half.", "The gradients are those of the magnetic state, whose order, uneven filling of the orbitals or slight distortion can give a site a gradient or an asymmetry that the structure's symmetry forbids. Where it makes a site's atoms differ, the largest is given. An NQR line leaves out the hyperfine field of that order, which would split it.", "The remaining notes are on the crystal's structure and ground state.", "r²SCAN+U can choose the wrong magnetic order, or give one to a crystal that really has none."], "caution": "Some of these results are doubtful; see the notes after them.", "structure": {"cell": {"a": 7.204}, "sites": [["Gd", "2a", 0, 0, 0], ["Ni", "6b", 0, 0.5, 0.5], ["Ni", "8c", 0.25, 0.25, 0.25], ["O", "24g", 0, 0.1752, 0.3085]], "relaxed_in": "r²SCAN+U (U = 2.4 eV on Ni)", "starting_structure": "a calculated one from the Open Quantum Materials Database"}, "values": {"sites": {"Gd": {"Vzz_1e21_V_per_m2": 0.0}, "Ni1": {"Vzz_1e21_V_per_m2": 14.9, "asymmetry": 0.13, "isotope": "61Ni", "quadrupole_coupling_size_MHz": 58.5, "highest_NQR_line_MHz": 29.3}, "Ni2": {"Vzz_1e21_V_per_m2": -1.24, "asymmetry": 0.0, "isotope": "61Ni", "quadrupole_coupling_size_MHz": 4.86, "highest_NQR_line_MHz": 2.43}, "O": {"Vzz_1e21_V_per_m2": -11.8, "asymmetry": 0.31, "Vzz_axis": "along ⟨110⟩", "isotope": "17O", "quadrupole_coupling_size_MHz": 7.31, "highest_NQR_line_MHz": 2.15}}}, "ground_state": {"method": "r²SCAN+U", "program": "our DFT code", "energy_above_hull_meV_per_atom": 64, "magnetic_order": "ferromagnetic", "kind_of_order_is_decided_in_this_method": false}, "notes_on_the_results": {"notes": ["By Löwdin's projections, O's p orbital along the axis of Vzz holds 1.85 electrons, and the two across it 1.59 each on average. These counts move charge from anions to cations, so they compare only between sites with like neighbours, and to about 0.03 electron. In our tests such counts followed large changes of a gradient, but not always those of about 10%.", "The gradient at Ni1 and Ni2 is less sure than the known error says. In our repeats of gradients over 0.3 × 10²¹ V/m² that passed our other checks, our DFT code's and VASP's sizes differed by over a quarter at 17 of 48 sites of Ni and 12 of 44 of Ir, against 4% of all others.", "At Ni1 and Ni2, a coarser mesh of k-points may change the gradient by up to a quarter, or by 0.04 × 10²¹ V/m² where it is small.", "The remaining notes are on the crystal's structure and ground state.", "The magnetic order is undecided, since the lowest states are too close to rank with confidence.", "The Ni ions lie on a symmetry axis and, by a rough count from the net moment, may have their d level partly filled, and no run started from a Jahn–Teller distortion that alternates from ion to ion. So r²SCAN+U could have missed a gap that needs such a distortion, or an order of the orbitals or charges.", "The electrons with a U may settle in several states, and this is the lowest that a search found in this cell.", "The crystal comes out as a metal with its U, which suits insulators: a U favours moments, and an order of charges or orbitals that would open a gap can be missed."]}, "run_times": {"this_property": ["Our DFT code, r²SCAN+U single point with electric field gradients, 3 runs (20 atoms, spin-polarised): from 64 s to 3.4 min (both of those: 8×8×8 k-mesh) on 16 vCPUs (AMD EPYC), summing to 5.7 min.", "Our DFT code, r²SCAN+U single point, 2 runs (20 atoms, 8×8×8 k-mesh, spin-polarised): 64 s to 2.9 min each on 16 vCPUs (AMD EPYC).", "Together these used 2.6 vCPU-hours."]}}